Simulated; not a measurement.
{"material": "amorphous Sn₆₅Zn₃₅ oxide", "family": "amorphous oxide semiconductors", "design": {"base": "Zn", "second": "Sn", "second_percent": 65, "third": null, "third_percent": 0, "fourth": null, "fourth_percent": 0}, "nominal_atomic_percent": {"O": 62.26, "Sn": 24.53, "Zn": 13.21}, "method": "One cell of this glass, which learned potentials quenched from the melt and DFT then relaxed. One cell's values scatter about the glass's. Springs kept the hot anions from pairing. So fast a quench leaves more disorder than a real glass has, and the composition may really crystallise or unmix. VASP then calculated the cells in r²SCAN+rVV10 at one k-point, without spin. A cell counts as relaxed if no force is over 0.15 eV/Å. A learned potential proposes how the ions follow a strain or a field, and directions in which it slides are pinned. That can leave one cell's modulus a fifth too high. The moduli are Voigt's averages, an upper bound. Neighbours are counted within 1.32 times the cation's usual distance to its three nearest anions, and their means are over the cations. The mean bond length averages each kind of bond's median. The formation energy is from the elements' crystals and molecules, whose runs had their own cutoff and k-meshes, with no correction. The electrons' responses are plain r²SCAN's. ε∞ is from our DFT code, by perturbation theory on a 3×3×3 mesh, with the cells as VASP had relaxed them. The ions' part of κ is VASP's, with Born charges from a finite field at one k-point. The spectrum is VASP's, of independent electrons on a 3×3×3 mesh, with the empty bands raised by HSE06's shift. Tauc's line is fitted where α is 30,000 to 200,000 per cm, and no gap is given where it ends well below the cells' lowest transitions. The index is at 633 nm, from our DFT code's ε∞, with that spectrum's dispersion.", "check_against_measurements": {"summary": "Against measurements on dense films and bulk glasses of oxides and oxynitrides, this method's mean error, and its root-mean-square error in a change, were: density 1% low and 5% (45 cases); Young's modulus 18% low and 21% (29 cases); index 1% high and 3% (34 cases); dielectric constant κ 3% low and 37% (76 cases); Tauc gap 13% low and 23% (31 cases, and 1 with no value). Over amorphous materials of all sorts, they were 1% high and 2% for 50 bond lengths, and 1% high and 13% for 53 coordination numbers. No formation energy or thermal conductivity was compared. Those cases had ε∞ from VASP's finite field at one k-point, so the index and κ with our DFT code's ε∞ haven't been compared with measurements.", "properties": {"density": {"bar": "met", "least_change_taken_as_resolved": "12%"}, "Young's modulus": {"bar": "missed, with an error in a change of 21% (23% among films), against a bar of 11% and 64% for predicting no change", "least_change_taken_as_resolved": "26%"}, "refractive index": {"bar": "missed, with an error in a change of 4.1% among films, against a bar of 3.5% and 19% for predicting no change", "least_change_taken_as_resolved": "7%"}, "dielectric constant κ": {"bar": "missed, with an error in a change of 37% (45% among films), against a bar of 15% and 90% for predicting no change", "least_change_taken_as_resolved": "57%"}, "mean bond length": {"bar": "missed, with an error in a change of 2.7% among films, against a bar of 2% and 22% for predicting no change", "least_change_taken_as_resolved": "4%"}, "mean coordination number": {"bar": "missed, with an error in a change of 13% (15% among films), against a bar of 10% and 69% for predicting no change", "least_change_taken_as_resolved": "17%"}}}, "atoms_in_the_cell": {"O": 63, "Sn": 25, "Zn": 13}, "density_g_per_cm3": 6.291, "youngs_modulus_gpa": 117.65, "mean_coordination": 5.553, "mean_bond_length_angstrom": 2.055, "formation_energy_ev_per_atom": -1.726, "static_dielectric_constant": 13.185, "refractive_index": 2.117, "tauc_gap_ev": 2.23, "bulk_modulus_gpa": 127.83, "shear_modulus_gpa": 43.684, "electronic_dielectric_constant": 4.233, "hse06_gap_between_levels_at_gamma_ev": 2.033, "failures": [], "structure_from_the_learned_potential": {"cubic_cell_side_angstrom": 10.851, "positions_angstrom": {"O": [[5.033, 9.73, 5.799], [4.385, 7.224, 1.529], [1.569, 4.941, 8.495], [3.845, 0.103, 8.204], [8.132, 2.141, 6.501], [8.936, 3.412, 1.783], [7.167, 5.521, 2.498], [2.301, 8.745, 6.756], [10.74, 0.094, 6.213], [4.785, 1.989, 10.328], [4.422, 3.581, 7.751], [5.914, 1.054, 7.454], [7.705, 10.288, 5.488], [10.696, 7.132, 8.783], [5.168, 6.122, 9.704], [4.277, 4.988, 3.538], [6.93, 3.742, 8.364], [4.886, 2.217, 5.327], [9.087, 10.76, 3.561], [2.282, 0.679, 0.633], [0.971, 8.953, 1.21], [2.325, 7.527, 9.371], [9.129, 8.506, 2.396], [9.956, 6.109, 0.954], [6.797, 4.32, 5.239], [8.801, 7.701, 5.08], [2.303, 1.552, 6.754], [10.123, 0.72, 1.059], [6.894, 9.665, 8.742], [1.252, 10.301, 8.911], [7.898, 6.534, 10.182], [0.934, 0.781, 3.047], [0.749, 8.928, 3.877], [0.009, 2.972, 6.989], [2.025, 4.0, 5.521], [3.597, 4.282, 10.584], [1.262, 6.377, 3.513], [4.407, 9.658, 10.319], [7.102, 0.816, 10.623], [8.978, 4.936, 6.987], [0.936, 3.374, 0.765], [3.674, 7.51, 4.098], [9.472, 2.492, 4.188], [6.237, 8.506, 3.016], [0.33, 6.167, 6.064], [6.024, 6.952, 5.197], [6.616, 3.806, 0.303], [9.218, 5.172, 4.417], [7.499, 7.041, 7.67], [1.837, 6.501, 0.939], [0.573, 3.847, 3.328], [9.771, 1.342, 8.914], [9.395, 4.33, 9.689], [3.637, 2.409, 2.147], [3.22, 6.225, 6.539], [5.23, 0.282, 1.916], [3.347, 9.471, 2.263], [1.733, 2.444, 9.156], [6.666, 8.497, 0.265], [9.76, 9.31, 10.492], [2.974, 0.119, 4.583], [4.72, 8.207, 7.99], [6.487, 2.575, 2.983]], "Sn": [[10.832, 4.185, 5.313], [6.12, 1.934, 1.137], [7.785, 6.095, 5.802], [5.143, 9.175, 1.35], [10.56, 9.989, 2.414], [2.442, 3.498, 7.401], [2.764, 2.541, 0.172], [2.261, 7.81, 2.503], [5.337, 4.12, 9.545], [6.241, 2.921, 6.666], [1.523, 6.749, 7.585], [7.943, 3.845, 3.553], [0.613, 1.081, 7.877], [7.92, 9.062, 3.909], [10.682, 2.338, 2.237], [5.557, 0.285, 9.35], [2.987, 0.543, 2.599], [8.317, 4.979, 0.642], [5.426, 6.55, 3.197], [4.24, 7.885, 6.02], [6.277, 7.733, 9.243], [9.073, 6.068, 8.597], [9.113, 0.877, 5.353], [3.019, 9.262, 8.752], [4.056, 0.615, 6.212]], "Zn": [[8.893, 0.14, 10.188], [2.755, 5.565, 4.636], [0.711, 10.5, 10.734], [0.39, 7.517, 10.697], [8.57, 8.136, 0.586], [10.642, 7.257, 4.511], [8.964, 2.991, 8.106], [1.416, 10.004, 5.334], [3.435, 6.286, 10.711], [0.624, 5.268, 1.947], [4.653, 3.172, 3.666], [6.618, 9.958, 6.922], [0.437, 3.928, 9.776]]}}, "structure_relaxed_by_dft": {"cubic_cell_side_angstrom": 10.84, "positions_angstrom": {"O": [[5.041, 9.716, 5.785], [4.383, 7.213, 1.519], [1.567, 4.94, 8.472], [3.853, 0.101, 8.183], [8.119, 2.149, 6.489], [8.914, 3.398, 1.778], [7.152, 5.511, 2.495], [2.305, 8.736, 6.748], [10.731, 0.095, 6.21], [4.779, 1.99, 10.311], [4.424, 3.58, 7.748], [5.929, 1.058, 7.459], [7.703, 10.281, 5.493], [10.682, 7.126, 8.758], [5.161, 6.119, 9.677], [4.271, 4.98, 3.521], [6.931, 3.763, 8.364], [4.895, 2.21, 5.329], [9.067, 10.761, 3.554], [2.287, 0.678, 0.631], [0.968, 8.963, 1.214], [2.324, 7.522, 9.355], [9.121, 8.489, 2.414], [9.927, 6.105, 0.963], [6.78, 4.317, 5.243], [8.781, 7.7, 5.088], [2.308, 1.542, 6.741], [10.104, 0.707, 1.058], [6.897, 9.659, 8.75], [1.261, 10.296, 8.904], [7.873, 6.507, 10.167], [0.935, 0.791, 3.046], [0.746, 8.927, 3.878], [10.835, 2.961, 6.978], [2.028, 3.985, 5.511], [3.591, 4.285, 10.578], [1.261, 6.371, 3.511], [4.408, 9.656, 10.311], [7.101, 0.823, 10.624], [8.972, 4.93, 6.975], [0.933, 3.364, 0.768], [3.67, 7.509, 4.089], [9.448, 2.481, 4.177], [6.237, 8.5, 3.007], [0.324, 6.163, 6.055], [6.013, 6.939, 5.19], [6.599, 3.802, 0.306], [9.202, 5.176, 4.412], [7.496, 7.041, 7.66], [1.82, 6.511, 0.929], [0.56, 3.847, 3.328], [9.761, 1.32, 8.904], [9.386, 4.317, 9.686], [3.664, 2.403, 2.131], [3.226, 6.212, 6.534], [5.248, 0.274, 1.923], [3.343, 9.463, 2.257], [1.738, 2.444, 9.146], [6.661, 8.482, 0.267], [9.741, 9.261, 10.468], [2.984, 0.122, 4.57], [4.724, 8.203, 7.981], [6.489, 2.561, 2.99]], "Sn": [[10.821, 4.189, 5.313], [6.104, 1.935, 1.142], [7.774, 6.089, 5.801], [5.139, 9.166, 1.35], [10.542, 9.982, 2.421], [2.449, 3.49, 7.388], [2.76, 2.541, 0.17], [2.249, 7.808, 2.499], [5.33, 4.122, 9.541], [6.238, 2.922, 6.674], [1.524, 6.75, 7.568], [7.933, 3.837, 3.558], [0.619, 1.083, 7.87], [7.905, 9.057, 3.917], [10.658, 2.336, 2.235], [5.561, 0.291, 9.342], [2.978, 0.544, 2.594], [8.298, 4.968, 0.647], [5.42, 6.544, 3.186], [4.244, 7.874, 6.01], [6.283, 7.725, 9.233], [9.065, 6.054, 8.591], [9.105, 0.878, 5.355], [3.027, 9.258, 8.748], [4.061, 0.609, 6.197]], "Zn": [[8.87, 0.104, 10.157], [2.747, 5.558, 4.623], [0.694, 10.506, 10.716], [0.384, 7.544, 10.669], [8.558, 8.102, 0.607], [10.61, 7.249, 4.486], [8.953, 2.979, 8.114], [1.419, 9.998, 5.335], [3.425, 6.277, 10.701], [0.624, 5.263, 1.935], [4.653, 3.169, 3.678], [6.619, 9.94, 6.925], [0.444, 3.947, 9.769]]}}, "run_times": ["r²SCAN response to a field in our DFT code, 4 runs (98 to 101 atoms): 26 to 29 s each on one H100."]}